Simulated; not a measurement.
{"formula": "AgSn2SbSe4", "space_group": "P2/m", "property": "orbital make-up of the electronic states", "method": {"name": "r²SCAN+rVV10, with Löwdin's projections of the states", "program": "our DFT code", "known_error": "In our tests on 61 crystals, our DFT code and VASP agreed within 0.05 eV on a centre and 1 point on a share nine times in ten, but another choice of orbitals often changes a share by 10 to 60% of itself, and typically moves a centre by 0.1 eV, or by 0.3 for an early metal's d and 0.7 for a metal's p."}, "notes": ["Our DFT code projects the states on free atoms' orbitals, made orthogonal by Löwdin's method, and our own script averages over energy, so counts and shares are approximate.", "A shell's centre is the mean energy of the middle 80% of its filled states, over all its element's atoms, and its marks are the means around their 10% and 90% points. Its count includes its share of the bonds, so a formally empty shell has one too.", "Energies are from the Fermi level, and states are counted down to −12 eV, or −17 for Sn 5s, Sn 5p, Sb 5s, Sb 5p and Se 4p. A shell may have gaps between its marks, so its centre is a mean and needn't be a level. Weight in a distant band can pull a mark far out, and the centre too.", "Densities of states are of both spins, and are converged to about 5%, except beside narrow peaks and in dips. Those at the Fermi level are averaged over about 0.1 eV, so beside a steep edge they take in its tail.", "The rest of the states lies in shells that aren't named, such as most elements' outer s, or in no orbital, as between the atoms. Most metals' empty p shells aren't projected on, so their neighbours' counts and shares take in part of that weight.", "These states are calculated without spin–orbit coupling, which would split Sb 5p, Se 4p and Sn 5p.", "The remaining notes are on the crystal's structure and ground state.", "r²SCAN+rVV10 puts Cu's and Ag's filled d levels too high, so such a compound's gap is typically 0.6 to 1.1 eV too narrow, and can close."], "values": {"filled_shells": {"Ag 4d": {"electrons_per_atom": 9.9, "centre_eV": -3.87, "lower_mark_eV": -4.7, "upper_mark_eV": -2.4}, "Sn 5s": {"electrons_per_atom": 1.9, "centre_eV": -6.21, "lower_mark_eV": -9.3, "upper_mark_eV": -0.9}, "Sn 5p": {"electrons_per_atom": 1.8, "centre_eV": null, "lower_mark_eV": null, "upper_mark_eV": -1.4}, "Sb 5s": {"electrons_per_atom": 1.9, "centre_eV": -9.09, "lower_mark_eV": -12.7, "upper_mark_eV": -2.4}, "Sb 5p": {"electrons_per_atom": 2.5, "centre_eV": null, "lower_mark_eV": null, "upper_mark_eV": -1.2}, "Se 4p": {"electrons_per_atom": 4.5, "centre_eV": -3.49, "lower_mark_eV": -6.6, "upper_mark_eV": -1.2}}, "states_at_the_fermi_level_per_eV_per_atom": 0.13, "mean_states_per_eV_per_atom_in_ranges_from_the_fermi_level": {"−1.5 to 0 eV": 0.38, "−0.3 to 0 eV": 0.3, "0 to 0.3 eV": 0.083, "0 to 1.5 eV": 0.32}, "shares_at_the_fermi_level_percent": {"Se 4p": 42, "Sb 5p": 16, "Sn 5s": 15, "Sn 5p": 14, "Ag 4d": 5, "Sb 5s": 1, "the rest": 7}, "states_at_the_fermi_level_per_eV_per_atom_of_its_element": {"Ag 4d": 0.053, "Sn 5s": 0.075, "Sn 5p": 0.071, "Sb 5s": 0.006, "Sb 5p": 0.16, "Se 4p": 0.11}}, "structure": {"cell": {"a": 7.079, "b": 4.188, "c": 7.126, "beta": 109.4}, "sites": [["Ag", "1a", 0, 0, 0], ["Sn", "1e", 0.5, 0.5, 0], ["Sn", "1g", 0.5, 0, 0.5], ["Sb", "1f", 0, 0.5, 0.5], ["Se", "2m", 0.2392, 0, 0.7535], ["Se", "2n", 0.2393, 0.5, 0.2441]], "relaxed_in": "r²SCAN+rVV10", "starting_structure": "a calculated one from the Alexandria database"}, "ground_state": {"method": "r²SCAN+rVV10", "program": "our DFT code", "energy_above_hull_meV_per_atom": 51, "magnetic_order": "none"}, "notes_on_the_results": {"notes": ["Part of Sn 5p lies far down, among the s bands, which pull its lower mark down to −13.6 eV, and can pull its centre too, which comes out at −4.75 eV, so neither is given as a value.", "Part of Sb 5p lies far down, among the s bands, which pull its lower mark down to −11.1 eV, and can pull its centre too, which comes out at −4.53 eV, so neither is given as a value.", "Within 1.5 eV of the Fermi level the density of states, per eV and atom and averaged over about 0.1 eV, is highest (0.59) at the lower end of that range. Within 1.5 eV of the Fermi level it is lowest (0.075) at +0.10 eV."]}, "run_times": {"this_property": ["Our DFT code, r²SCAN+rVV10 single point with density of states (8 atoms, 324 k-points, 1,600-point k-mesh for the density of states): 44 s on 16 vCPUs (AMD EPYC)."]}}